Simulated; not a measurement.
{"formula": "Y6CoTe2", "space_group": "Amm2", "property": "orbital make-up of the electronic states", "method": {"name": "r²SCAN+rVV10, with Löwdin's projections of the states", "program": "our DFT code", "known_error": "In our tests on 61 crystals, our DFT code and VASP agreed within 0.05 eV on a centre and 1 point on a share nine times in ten, but another choice of orbitals often changes a share by 10 to 60% of itself, and typically moves a centre by 0.1 eV, or by 0.3 for an early metal's d and 0.7 for a metal's p."}, "notes": ["Our DFT code projects the states on free atoms' orbitals, made orthogonal by Löwdin's method, and our own script averages over energy, so counts and shares are approximate.", "A shell's centre is the mean energy of the middle 80% of its filled states, over all its element's atoms, and its marks are the means around their 10% and 90% points. Its count includes its share of the bonds, so a formally empty shell has one too.", "Energies are from the Fermi level, and states are counted down to −12 eV, or −17 for Y 4d, Te 5s and Te 5p. A shell may have gaps between its marks, so its centre is a mean and needn't be a level. Weight in a distant band can pull a mark far out, and the centre too.", "Densities of states are of both spins, and are converged to about 5%, except beside narrow peaks and in dips. Those at the Fermi level are averaged over about 0.1 eV, so beside a steep edge they take in its tail.", "The rest of the states lies in shells that aren't named, such as most elements' outer s, or in no orbital, as between the atoms. Most metals' empty p shells aren't projected on, so their neighbours' counts and shares take in part of that weight.", "The d shell of Y is wide enough to take in part of the neighbours' states, so its weight in the filled states and at the Fermi level can be too high.", "These states are calculated without spin–orbit coupling, which would split Te 5p.", "The remaining notes are on the crystal's structure and ground state.", "r²SCAN+rVV10 can give a metal moments that are too large, or that the real one lacks, and can choose the wrong order."], "caution": "The crystal's structure or ground state is in some doubt; see the notes after the results.", "structure": {"cell": {"a": 3.968, "b": 14.583, "c": 8.259}, "sites": [["Y", "2a", 0, 0, 0], ["Y", "2b", 0.5, 0, 0.3674], ["Y", "4d", 0, 0.2019, 0.4005], ["Y", "4e", 0.5, 0.1196, 0.7175], ["Co", "2a", 0, 0, 0.6199], ["Te", "4e", 0.5, 0.1663, 0.1014]], "relaxed_in": "r²SCAN+rVV10", "starting_structure": "a calculated one from the Alexandria database"}, "values": {"filled_shells": {"Y 4d": {"electrons_per_atom": 2.2, "centre_eV": -1.59, "lower_mark_eV": -5.2, "upper_mark_eV": -0.2}, "Co 3d": {"electrons_per_atom": 7.8, "centre_eV": -1.93, "lower_mark_eV": -2.6, "upper_mark_eV": -0.8}, "Te 5s": {"electrons_per_atom": 1.6, "centre_eV": -12.57, "lower_mark_eV": -12.9, "upper_mark_eV": -11.6}, "Te 5p": {"electrons_per_atom": 4.4, "centre_eV": -4.41, "lower_mark_eV": -5.4, "upper_mark_eV": -2.6}}, "states_at_the_fermi_level_per_eV_per_atom": 0.78, "mean_states_per_eV_per_atom_in_ranges_from_the_fermi_level": {"−1.5 to 0 eV": 0.95, "−0.3 to 0 eV": 0.92, "0 to 0.3 eV": 0.77, "0 to 1.5 eV": 0.84}, "shares_at_the_fermi_level_percent": {"Y 4d": 79, "Co 3d": 7, "Te 5p": 2, "the rest": 12}, "states_at_the_fermi_level_per_eV_per_atom_of_its_element": {"Y 4d": 0.93, "Co 3d": 0.51, "Te 5s": 0.008, "Te 5p": 0.061}}, "ground_state": {"method": "r²SCAN+rVV10", "program": "our DFT code", "energy_above_hull_meV_per_atom": 22, "magnetic_order": "antiferromagnetic"}, "notes_on_the_results": {"notes": ["Within 1.5 eV of the Fermi level the density of states, per eV and atom and averaged over about 0.1 eV, is highest (1.30) at −1.45 eV. It stays above half of that from −1.73 to +0.93 eV, which reaches beyond those 1.5 eV. Within 1.5 eV of the Fermi level it is lowest (0.62) at +1.00 eV.", "The remaining notes are on the crystal's structure and ground state.", "The crystal's relaxation began in space group P-62m with 9 atoms in the primitive cell, and didn't keep that symmetry.", "Against the structure on which the magnetic orders were first compared, the lowest one's relaxation strains the crystal by up to 1.3% and shifts atoms by up to 0.14 Å."]}, "run_times": {"this_property": ["Our DFT code, r²SCAN+rVV10 single point with density of states, 2 runs (18 atoms, 135 k-points, 680-point k-mesh for the density of states, spin-polarised): 3.8 to 7.5 min each on 16 vCPUs (AMD EPYC)."]}}